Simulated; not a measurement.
{"formula": "Ba2PtGa", "space_group": "R3m", "property": "magnetic ground state among collinear orders", "method": {"name": "r²SCAN+rVV10", "program": "dft", "known_error": "On metals with no moment on V to Ni or in an f shell in our tests, it told rightly whether a magnet has a net moment or is an antiferromagnet in 4 of 7, gave moments to 7 of 18 that have no magnetic order, and made weak magnets' moments several times too large."}, "notes": ["The moments are spins alone, and a site's is that within a sphere whose radius is about 0.4 of its atom's shortest bond.", "A label such as Ba1 counts that element's sites, in the structure's order.", "The values with spin–orbit coupling rest on a further run, with no atom moved and the spins started along c. All the others leave it out.", "No start had opposed spins."], "caution": "Some of these results are doubtful; see the notes after them.", "structure": {"cell": {"a": 4.483, "c": 25.751}, "sites": [["Ba", "3a", 0, 0, 0], ["Ba", "3a", 0, 0, 0.1649], ["Pt", "3a", 0, 0, 0.4162], ["Ga", "3a", 0, 0, 0.749]], "relaxed_in": "r²SCAN+rVV10", "starting_structure": "a calculated one from the Alexandria database"}, "values": {"magnetic_order": "ferromagnetic", "kind_of_order_is_decided_in_this_method": false, "net_moment_μB_per_formula_unit": 0.77, "magnetisation_T": 0.06, "site_moments_μB": {"Ba1": 0.06, "Ba2": 0.05, "Pt": 0.06, "Ga": 0.03}, "spin_polarisation_at_fermi_level_percent": -15, "with_spin_orbit": {"net_spin_moment_μB_per_formula_unit": 0.68}, "without_it_on_the_same_k_points": {"net_spin_moment_μB_per_formula_unit": 0.76}, "list_of_orders": [{"order": "parallel spins", "energy_meV_per_magnetic_atom": 0}, {"order": "no moments", "energy_meV_per_magnetic_atom": 11.2}]}, "ground_state": {"method": "r²SCAN+rVV10", "program": "dft", "energy_above_hull_meV_per_atom": 28}, "notes_on_the_results": {"notes": ["A first run with spin–orbit coupling lost most or all of the spin moments, or their order. So the values with the coupling are from a repeat by direct minimisation, which ended with a free energy 2.5 meV per atom lower.", "By their coarse meshes of k-points, the list's energies can be several meV off.", "The polarisation is averaged over about 0.1 eV, and is negative since it favours the minority spin.", "DFT often gives a metal weak moments that the real one lacks, so this one's may not be real.", "This is the lowest state found from two collinear starts. The list's distances and energies, per Pt, are from rougher runs with fewer k-points, on the structure relaxed from parallel spins. With the two compared states relaxed and with the full k-points, the best other state lies 13.1 meV per Pt higher. Most of the moment lies outside the spheres of the atoms that count as magnetic, so these energies aren't couplings between those atoms' spins."]}}